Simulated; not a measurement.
{"formula": "LaBr2", "space_group": "P6_3/mmc", "property": "a calculation that gave no result", "of": {"calculation": "a fit to the energies of spin orders", "settings": {"transition": "Néel"}}, "method": {"name": "a fit to the energies of spin orders, for the crystal as relaxed in r²SCAN+rVV10", "program": "The DFT code for the ground state"}, "notes": ["The remaining notes are on the crystal's structure and ground state.", "r²SCAN+rVV10 can choose the wrong magnetic order, or give one to a crystal that really has none."], "caution": "The crystal's structure or ground state is in some doubt; see the notes after the results.", "structure": {"cell": {"a": 4.094, "c": 13.86}, "sites": [["La", "2b", 0, 0, 0.25], ["Br", "4f", "1/3", "2/3", 0.1109]], "relaxed_in": "r²SCAN+rVV10", "starting_structure": "a measured one from the Crystallography Open Database"}, "ground_state": {"method": "r²SCAN+rVV10", "program": "dft", "energy_above_hull_meV_per_atom": 19, "magnetic_order": "antiferromagnetic", "kind_of_order_is_decided_in_this_method": false}, "notes_on_the_results": {"notes": ["The calculation in r²SCAN+rVV10 gave no ordering temperature. The couplings were to be fitted to the energies of collinear orders. 13 runs were made, in cells of up to 24 atoms, of which 7 are left out, for moments that changed their sizes or directions. The k-meshes have 24 to 147 points. That leaves too few to fix the couplings, so there are no values. Spins that turn over or change size with their order don't follow a Heisenberg model.", "The remaining notes are on the crystal's structure and ground state.", "The magnetic order is undecided, since the lowest states are too close to rank with confidence.", "The gap depends on the order: in r²SCAN+rVV10 and on the same k-points, another state, with a net moment of 1.0 μB per formula unit, has a gap that is 0.08 eV narrower.", "At its size, the gap in r²SCAN+rVV10 is typically 20 to 40% too narrow, by our tests, and can be under half the real one."]}, "run_times": {"this_calculation": ["r²SCAN+rVV10 single point, 8 runs (spin-polarised): from 11 s (6 atoms, 147 k-points) to 19 s (12 atoms, 60 k-points) on 4 vCPUs (AMD EPYC), summing to 2.1 min.", "r²SCAN+rVV10 single point, 10 runs (spin-polarised): from 7 s (12 atoms, 48 k-points) to 18 s (24 atoms, 24 k-points) on 16 vCPUs (AMD EPYC), summing to 2.0 min.", "Together these used 41 vCPU-minutes."]}}